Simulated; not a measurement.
{"formula": "VZn13", "space_group": "C2/m", "property": "plasma frequency and Fermi velocity", "method": {"name": "r²SCAN", "program": "The DFT code and BoltzTraP2 26.3.1", "known_error": "In our tests on 28 metals, its plasma frequencies missed the measured ones by 13% in the median and were mostly too high, most of all in the magnets Fe and FeSn, at 1.7 and 2.6 times the measured."}, "notes": ["BoltzTraP2 interpolated the bands from 2858 irreducible k-points. The sums over the Fermi surface are at 300 K, without spin–orbit coupling. The plasma frequency is Drude's, unscreened. All electrons are taken to have one mean free path λ, which isn't calculated. Correlations that make electrons heavier are left out.", "These are the figures of the magnetic order that is given, and can change much with that order."], "caution": "The crystal's structure or ground state is in some doubt; see the notes after the results.", "values": {"plasma_frequency_eV": 3.09, "rms_fermi_velocity_1e5_m_per_s": 4.49, "resistivity_times_mean_free_path_1e-16_ohm_m2": 25.4, "lowest_plasma_frequency_eV": 2.8, "highest_plasma_frequency_eV": 3.36, "resistivity_times_mean_free_path_along_best_axis_1e-16_ohm_m2": 22.1, "resistivity_times_mean_free_path_along_worst_axis_1e-16_ohm_m2": 29.3}, "structure": {"cell": {"a": 10.489, "b": 7.715, "c": 5.197, "beta": 100.79}, "sites": [["V", "2a", 0, 0, 0], ["Zn", "2c", 0, 0, 0.5], ["Zn", "4i", 0.232, 0, 0.8818], ["Zn", "4i", 0.3809, 0, 0.5417], ["Zn", "8j", 0.0754, 0.287, 0.8072], ["Zn", "8j", 0.1739, 0.1872, 0.3026]], "relaxed_in": "r²SCAN", "starting_structure": "a calculated one from the Open Quantum Materials Database"}, "ground_state": {"method": "r²SCAN", "program": "dft", "energy_above_hull_meV_per_atom": 23, "magnetic_order": "antiferromagnetic"}, "notes_on_the_results": {"notes": ["The plasma frequency is 3.36 eV along b, 3.10 normal to the ab plane and 2.80 along a, with a root mean square of 3.09. On their own k-mesh, these sums have 0.27 states per eV and atom at the Fermi level.", "The resistivity times λ is 22.1 × 10⁻¹⁶ Ω m² along b, 25.8 at 16° from the normal to the ab plane and 29.3 at 16° from a, with a harmonic mean of 25.4.", "The remaining notes are on the crystal's structure and ground state.", "Only some starts reach its moments, and DFT often gives such a metal moments that the real one lacks, so this one's may not be real."]}, "run_times": {"this_property": ["r²SCAN single point with band energies, 13 runs (28 atoms, 240 k-points, spin-polarised): from 72 s (bands at 55 k-points) to 6.3 min (bands at 715 k-points) on 16 vCPUs (AMD EPYC), summing to 52 min.", "BoltzTraP2, band interpolation and Boltzmann transport, 5 runs (28 atoms, 14 bands): from 3 s (55 irreducible k-points) to 52 s (2,858 irreducible k-points) on 4 vCPUs (AMD EPYC), summing to 73 s.", "Together these used 14 vCPU-hours."]}}